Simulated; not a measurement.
{"formula": "GeH3Cl", "space_group": "Cmc2_1", "property": "spin–orbit splittings at the band edges", "method": {"name": "r²SCAN with spin–orbit coupling", "program": "dft", "known_error": "In our tests on 11 semiconductors with no atom heavier than tellurium, r²SCAN's split-off energies were typically 5% under the measured ones (in Carrier and Wei, arXiv:cond-mat/0403409), while its gaps are usually too narrow, and its spin splittings have had only one test against measurement (Sakano et al., arXiv:1205.3005)."}, "notes": ["The bands, and so the gap, were made self-consistent with spin–orbit coupling, with no atom moved.", "Coordinates of k are in the reciprocal axes of the conventional cell.", "The remaining notes are on the crystal's structure and ground state.", "In a crystal of molecules, the gap in r²SCAN+rVV10 was typically 35 to 45% narrower than by G₀W₀ in our tests."], "values": {"r²SCAN_gap_without_the_coupling_eV": 5.14, "r²SCAN_gap_with_the_coupling_eV": 5.14, "valence_top_at": "zone-boundary point k = (1, 0, 0)", "conduction_bottom_at": "near k = (0, 0.38, 0)", "valence_spin_splitting_meV": 0, "valence_spin_splitting_coefficient_α_eV_Å": "under 0.05", "conduction_spin_splitting_meV": 5}, "structure": {"cell": {"a": 6.935, "b": 5.477, "c": 8.215}, "sites": [["Ge", "4a", 0, 0.0574, 0], ["H", "4a", 0, 0.1857, 0.4123], ["H", "8b", 0.1834, 0.1149, 0.0923], ["Cl", "4a", 0, 0.3284, 0.8001]], "relaxed_in": "r²SCAN+rVV10", "starting_structure": "a calculated one from the Materials Project"}, "ground_state": {"method": "r²SCAN+rVV10", "program": "dft", "energy_above_hull_meV_per_atom": 46, "magnetic_order": "none"}, "notes_on_the_results": {"notes": ["Without the coupling, neither edge is a threefold level that lies clear of the other bands, so no split-off energy is given.", "Spins at the valence edge: the band's two branches lie within 1 meV of each other. Near the zone-boundary point k = (1, 0, 0) they have no splitting that is linear in k, or one with a coefficient under 0.05 eV Å.", "Spins at the conduction edge: the band's two branches lie 4.8 meV apart. The edge is a valley away from the k-points at which time reversal makes them meet, so it has no linear coefficient."]}, "run_times": {"this_property": ["r²SCAN single point, 2 runs (10 atoms): 6 s (75 k-points) and 11 s (288 k-points) on 4 vCPUs (AMD EPYC).", "r²SCAN single point with band energies, 2 runs (10 atoms, 75 k-points): 7 s (bands at 12 k-points) and 13 s (bands at 92 k-points) on 4 vCPUs (AMD EPYC).", "r²SCAN+SOC single point with band energies (10 atoms, 75 k-points, with a search for the band edges over many further k-points): 10 s on 16 vCPUs (AMD EPYC).", "Together these used 5.1 vCPU-minutes."]}}